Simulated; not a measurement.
{"material": "amorphous SiO₂/largely crystalline HfO₂ with an oxide layer of 75% Ba and 25% Dy", "family": "dipole layers between amorphous silica and largely crystalline hafnia", "design": {"dopant": "Ba", "codopant": "Dy", "share": 25}, "added_cations_1e14_per_cm2": {"Ba": 5.44, "Dy": 1.81}, "method": "Learned potentials made this structure. NEP89 quenched the two films, and PET-MAD relaxed them, and then, with every mass set to 25 u, melted the middle of the stack at 5000 K, held it at 3200 K for 4.5 ps, cooled it to 1400 K in 9 ps and then to 100 K, and relaxed it. r²SCAN in our DFT code at 500 eV (PAW, Γ point, dipole correction) then relaxed it for up to 12 steps, towards 0.12 eV/Å. Atoms tagged 0 stayed where the potentials put them, and those tagged 2 moved as one body. The undoped stacks' and crystalline oxides' values were calculated beforehand in our DFT code, with the same PAW files. A threshold shift is the vacuum step of a blank, which is the same stack with a layer of HfO₂, less this stack's. The learned potential is poor for open 4f shells, so it melted Y in place of Dy, and only the DFT relaxation tells the two apart. There Dy is trivalent, with its 4f electrons held in the core, so their levels are left out of the gap.", "check_against_measurements": "This method missed its check: for six elements, differences between mean shifts were 0.32 V off, where 0.25 was allowed and predicting no change gives 0.44. That supports a large change's direction, and not its size. The other quantities are unchecked. No measured shift was compared for Ba. Measured with Dy alone, in other stacks: about −0.25 V from a 1 nm cap, of which an unknown share reached the interface (Van Elshocht et al., Journal of Vacuum Science and Technology B 27, 209, 2009).", "limits": "There is no silicon channel, gate metal or fixed charge, and the layer was put at the interface by hand. The potentials have no explicit long-range electrostatics. PET-MAD's energies favour large dipoles more than r²SCAN's do, so it probably exaggerates differences between layers. The slab's free faces can set its gap. The melt's height is fixed by an assumed volume for each oxide, which the added thickness mostly repeats.", "note": "This is one small glass. Its step scatters from glass to glass by 0.6 to 1.2 V, depending on the layer, so only the mean of many is a prediction. A state's shares are as our DFT code divides it among the atoms, and another division would give other shares.", "caution": "Some of these results are doubtful; see the notes after them.", "zero_of_the_shifts": "The blank only adds HfO₂ to HfO₂, which should shift nothing, yet its vacuum step lies 0.26 ± 0.05 V from that of the stack with no layer, for an unknown cause. So the zero of these shifts is unsure by about that much, and those from the blank were mostly more negative than the measured ones.", "threshold_shift_of_all_cells_V": {"mean": -1.202, "standard_error": 0.08, "cells": 128, "mean_from_the_stack_with_no_layer": -0.937}, "r2SCAN": {"vacuum_step_hafnia_less_silica_eV": -0.104, "slab_gap_eV": 4.01, "highest_filled_state_shares": {"O": 0.93, "Si": 0.0, "Hf": 0.03, "Ba": 0.03, "Dy": 0.01}, "lowest_empty_state_shares": {"O": 0.67, "Si": 0.28, "Hf": 0.02, "Ba": 0.02, "Dy": 0.01}, "threshold_shift_V": -1.314, "largest_force_left_eV_per_angstrom": 0.102, "dopants": {"Ba": {"effective_coordination_number": 5.71, "oxygen_bond_angstrom": 2.681, "share_of_its_oxygens_on_Si": 0.41, "share_of_its_oxygens_on_Hf": 0.59}, "Dy": {"effective_coordination_number": 5.38, "oxygen_bond_angstrom": 2.255, "share_of_its_oxygens_on_Si": 0.36, "share_of_its_oxygens_on_Hf": 0.64}}, "Si_O_Si_bridges": 44, "oxygens_on_one_Si": 8, "O_O_bonds": 0}, "structure_from_the_learned_potentials": {"cell_angstrom": [10.5, 10.5, 30.0], "elements": "O O O O O O Si O O O O O Si Si O O Si O O Si O O Si Si O O O Si O Si Si O O O O O Si O O O Si O O Si Si Si O Si Si Si Si Si O O Si Si O O O O O Si O O Si O O O O O O O Hf O Hf Hf O Hf Hf Hf O Hf O O O O O O O Hf Hf O Hf Hf O O O O Hf O O O Hf O O O O Hf O O O O O Hf O O O Hf Hf Hf O Hf O O O Hf Hf O O O O O O O O O O Hf Hf O O O Hf O Ba Ba Ba Ba Dy O Ba O O Ba Dy O O O O O O", "tags": "11011101000011110100001111110101011001101010001011111001111110011000000121112121222212212121211121221121211211122111211112222122112212222121112211111111111111111", "positions_angstrom": [[8.273, 4.397, 11.359], [6.197, 0.67, 12.818], [5.738, 10.232, 6.484], [4.708, 8.166, 13.962], [8.541, 5.404, 13.838], [4.383, 0.932, 10.86], [6.43, 6.566, 7.712], [8.735, 7.74, 10.426], [1.25, 0.537, 7.597], [0.655, 1.933, 5.477], [3.642, 8.702, 6.922], [6.142, 5.999, 9.234], [3.634, 1.775, 14.531], [5.243, 7.045, 10.145], [10.065, 1.315, 9.283], [7.051, 7.856, 12.578], [0.728, 7.141, 8.113], [2.308, 2.031, 9.553], [9.621, 7.134, 5.566], [8.644, 1.46, 8.451], [10.139, 5.967, 7.871], [3.02, 0.403, 5.804], [5.638, 7.184, 13.064], [1.614, 9.772, 11.814], [8.587, 10.304, 13.796], [7.92, 10.022, 11.233], [6.085, 2.888, 11.333], [7.352, 5.649, 14.95], [0.461, 9.756, 5.371], [7.481, 8.496, 11.122], [0.999, 1.764, 8.634], [4.898, 6.581, 11.686], [2.16, 6.698, 7.461], [0.829, 7.236, 9.722], [8.371, 1.89, 12.073], [4.944, 6.432, 6.998], [1.363, 0.512, 5.98], [7.828, 2.475, 9.45], [0.389, 8.657, 11.796], [7.773, 0.113, 8.225], [3.256, 0.694, 9.746], [8.379, 9.39, 6.055], [3.864, 0.118, 14.483], [7.14, 9.61, 7.112], [4.124, 10.233, 6.861], [3.674, 7.267, 7.633], [4.204, 2.35, 13.061], [10.28, 2.947, 6.461], [10.262, 7.464, 10.91], [7.802, 0.424, 12.569], [3.38, 9.155, 13.922], [7.682, 2.934, 10.999], [7.616, 6.912, 15.935], [0.056, 8.493, 7.518], [9.87, 8.713, 6.065], [5.225, 1.689, 12.006], [1.019, 0.227, 12.934], [10.179, 6.228, 11.921], [4.446, 2.317, 15.788], [7.026, 4.428, 15.915], [0.002, 3.914, 12.768], [9.252, 5.818, 6.514], [8.962, 2.128, 6.999], [6.104, 8.405, 10.293], [9.345, 4.941, 12.486], [9.746, 4.379, 5.87], [3.961, 7.389, 9.228], [6.796, 8.162, 7.775], [7.65, 5.815, 6.92], [4.055, 0.388, 8.355], [0.745, 3.134, 7.777], [2.102, 10.162, 10.287], [5.27, 6.696, 23.098], [7.704, 3.996, 19.367], [8.762, 7.426, 17.54], [7.028, 5.554, 20.384], [5.269, 2.812, 24.572], [6.934, 8.546, 20.507], [3.519, 4.108, 24.202], [0.71, 5.709, 16.027], [1.77, 2.812, 24.574], [7.021, 9.359, 24.199], [0.02, 0.329, 22.813], [7.019, 2.858, 22.617], [2.137, 8.658, 14.789], [5.272, 8.064, 24.57], [5.269, 0.004, 24.624], [0.085, 0.057, 16.305], [3.517, 2.857, 22.617], [0.936, 5.788, 19.378], [3.52, 9.358, 24.199], [8.704, 9.303, 20.692], [7.017, 4.108, 24.202], [0.131, 2.149, 20.347], [7.282, 1.2, 18.816], [1.545, 7.066, 20.903], [3.52, 0.33, 22.81], [0.111, 0.187, 19.456], [8.767, 6.694, 23.1], [0.023, 8.108, 22.613], [1.944, 1.48, 20.999], [5.536, 4.121, 20.712], [0.02, 9.356, 24.201], [10.094, 2.426, 18.447], [3.521, 5.58, 22.813], [10.332, 3.998, 15.947], [5.23, 1.445, 21.014], [1.769, 6.694, 23.097], [3.616, 2.598, 19.22], [8.219, 9.321, 17.597], [8.604, 6.504, 21.068], [8.77, 8.063, 24.571], [8.769, 0.005, 24.629], [6.93, 2.345, 20.337], [5.121, 9.383, 20.234], [2.359, 9.357, 20.21], [0.02, 2.856, 22.62], [9.213, 0.554, 17.784], [0.197, 8.928, 20.544], [3.548, 3.827, 20.659], [8.762, 1.794, 21.039], [5.271, 1.445, 23.099], [3.521, 8.107, 22.615], [1.769, 5.254, 24.625], [5.269, 5.254, 24.626], [3.637, 7.671, 20.21], [1.769, 1.444, 23.101], [8.771, 2.813, 24.574], [8.349, 1.695, 16.424], [9.726, 5.612, 18.036], [8.766, 5.254, 24.628], [7.018, 5.58, 22.812], [7.172, 7.096, 18.987], [7.023, 8.109, 22.614], [1.769, 8.062, 24.568], [7.022, 0.332, 22.811], [1.77, 0.003, 24.627], [3.65, 0.502, 19.993], [0.018, 4.108, 24.203], [1.865, 5.598, 17.63], [2.316, 5.559, 14.942], [1.092, 3.985, 20.192], [8.771, 1.445, 23.103], [0.017, 5.58, 22.814], [10.065, 2.044, 14.334], [4.389, 5.702, 16.715], [1.972, 9.028, 17.406], [2.055, 2.475, 17.202], [8.6, 3.69, 17.307], [3.894, 7.646, 18.313], [5.909, 0.403, 16.7], [5.97, 5.957, 14.062], [3.016, 9.118, 12.343], [2.438, 4.437, 12.776], [10.459, 9.266, 14.543], [3.208, 5.587, 19.857], [2.139, 2.32, 14.573], [5.491, 6.881, 20.989], [10.251, 7.521, 15.973], [10.499, 7.829, 18.92], [3.602, 0.308, 18.076]]}, "structure_after_r2SCAN": {"cell_angstrom": [10.5, 10.5, 30.0], "elements": "O O O O O O Si O O O O O Si Si O O Si O O Si O O Si Si O O O Si O Si Si O O O O O Si O O O Si O O Si Si Si O Si Si Si Si Si O O Si Si O O O O O Si O O Si O O O O O O O Hf O Hf Hf O Hf Hf Hf O Hf O O O O O O O Hf Hf O Hf Hf O O O O Hf O O O Hf O O O O Hf O O O O O Hf O O O Hf Hf Hf O Hf O O O Hf Hf O O O O O O O O O O Hf Hf O O O Hf O Ba Ba Ba Ba Dy O Ba O O Ba Dy O O O O O O", "tags": "11011101000011110100001111110101011001101010001011111001111110011000000121112121222212212121211121221121211211122111211112222122112212222121112211111111111111111", "positions_angstrom": [[8.458, 4.408, 11.234], [6.355, 0.681, 12.712], [5.738, 10.232, 6.484], [4.898, 8.155, 13.911], [8.719, 5.216, 13.761], [4.458, 1.04, 10.822], [6.43, 6.566, 7.712], [8.821, 7.721, 10.356], [1.25, 0.537, 7.597], [0.655, 1.933, 5.477], [3.642, 8.702, 6.922], [6.142, 5.999, 9.234], [3.842, 1.756, 14.479], [5.268, 7.062, 10.149], [10.068, 1.306, 9.274], [7.206, 7.806, 12.518], [0.728, 7.141, 8.113], [2.314, 2.034, 9.536], [9.621, 7.134, 5.566], [8.644, 1.46, 8.451], [10.139, 5.967, 7.871], [3.02, 0.403, 5.804], [5.813, 7.135, 13.053], [1.752, 9.728, 11.801], [8.755, 10.331, 13.731], [8.051, 9.992, 11.18], [6.218, 2.956, 11.32], [7.594, 5.54, 14.908], [0.461, 9.756, 5.371], [7.574, 8.477, 11.069], [0.999, 1.764, 8.634], [5.012, 6.55, 11.691], [2.16, 6.698, 7.461], [0.886, 7.236, 9.706], [8.519, 1.894, 11.975], [4.944, 6.432, 6.998], [1.363, 0.512, 5.98], [7.841, 2.504, 9.397], [0.479, 8.681, 11.757], [7.773, 0.113, 8.225], [3.306, 0.734, 9.753], [8.379, 9.39, 6.055], [4.064, 0.107, 14.338], [7.14, 9.61, 7.112], [4.124, 10.233, 6.861], [3.674, 7.267, 7.633], [4.403, 2.399, 13.044], [10.28, 2.947, 6.461], [10.334, 7.48, 10.904], [7.966, 0.429, 12.497], [3.564, 9.129, 13.842], [7.802, 2.963, 10.953], [7.981, 6.771, 15.888], [0.056, 8.493, 7.518], [9.87, 8.713, 6.065], [5.374, 1.73, 11.959], [1.231, 0.193, 12.939], [10.267, 6.27, 11.935], [4.685, 2.247, 15.735], [7.249, 4.319, 15.871], [0.231, 3.874, 12.551], [9.252, 5.818, 6.514], [8.962, 2.128, 6.999], [6.161, 8.407, 10.285], [9.536, 4.886, 12.389], [9.746, 4.379, 5.87], [3.961, 7.389, 9.228], [6.796, 8.162, 7.775], [7.65, 5.815, 6.92], [4.055, 0.388, 8.355], [0.745, 3.134, 7.777], [2.202, 10.161, 10.282], [5.669, 6.597, 23.009], [8.028, 3.921, 19.253], [9.129, 7.361, 17.491], [7.424, 5.481, 20.312], [5.668, 2.713, 24.482], [7.293, 8.483, 20.438], [3.919, 4.009, 24.112], [1.04, 5.666, 15.999], [2.169, 2.713, 24.485], [7.42, 9.26, 24.11], [0.419, 0.23, 22.724], [7.419, 2.759, 22.528], [2.328, 8.667, 14.731], [5.671, 7.965, 24.48], [5.669, -0.095, 24.534], [0.415, 0.067, 16.25], [3.917, 2.758, 22.528], [1.321, 5.689, 19.312], [3.919, 9.259, 24.11], [9.086, 9.194, 20.576], [7.417, 4.009, 24.112], [0.507, 2.058, 20.274], [7.618, 1.074, 18.768], [1.93, 6.98, 20.821], [3.919, 0.231, 22.72], [0.488, 0.12, 19.37], [9.167, 6.595, 23.01], [0.422, 8.009, 22.524], [2.349, 1.413, 20.901], [5.923, 4.045, 20.666], [0.419, 9.257, 24.111], [10.408, 2.38, 18.389], [3.92, 5.482, 22.723], [10.614, 3.996, 15.807], [5.619, 1.359, 20.93], [2.168, 6.595, 23.008], [4.039, 2.553, 19.116], [8.607, 9.254, 17.449], [9.043, 6.371, 20.971], [9.169, 7.964, 24.481], [9.168, -0.094, 24.539], [7.308, 2.273, 20.261], [5.475, 9.298, 20.159], [2.732, 9.282, 20.139], [0.42, 2.757, 22.53], [9.536, 0.517, 17.739], [0.593, 8.835, 20.464], [3.941, 3.738, 20.584], [9.141, 1.714, 20.952], [5.67, 1.346, 23.01], [3.92, 8.008, 22.526], [2.169, 5.155, 24.535], [5.668, 5.155, 24.537], [4.008, 7.583, 20.13], [2.169, 1.345, 23.012], [9.17, 2.714, 24.485], [8.661, 1.659, 16.379], [10.111, 5.54, 17.964], [9.165, 5.155, 24.538], [7.418, 5.481, 22.722], [7.552, 7.032, 18.924], [7.422, 8.01, 22.525], [2.168, 7.963, 24.479], [7.421, 0.233, 22.722], [2.17, -0.096, 24.538], [4.034, 0.419, 19.918], [0.418, 4.009, 24.114], [2.226, 5.388, 17.558], [2.613, 5.567, 14.874], [1.47, 3.889, 20.102], [9.171, 1.346, 23.013], [0.417, 5.481, 22.724], [10.301, 2.047, 14.236], [4.713, 5.544, 16.734], [2.319, 9.002, 17.336], [2.358, 2.422, 17.183], [8.939, 3.662, 17.222], [4.206, 7.565, 18.23], [6.245, 0.396, 16.597], [6.197, 5.933, 14.061], [3.15, 9.02, 12.271], [2.666, 4.451, 12.731], [10.661, 9.269, 14.564], [3.592, 5.5, 19.781], [2.359, 2.323, 14.547], [5.88, 6.801, 20.897], [10.589, 7.483, 15.934], [10.898, 7.749, 18.832], [3.969, 0.232, 18.008]]}, "notes_on_the_results": {"known_limit": "Where our DFT code holds a lanthanide's 4f shell in the core, it uses pslibrary's PAW files with an added f projector. That projector was set by agreement with VASP, so a repeat in VASP isn't wholly independent. "}, "run_times": ["melt and quench of 2 cells with the learned potential PET-MAD, 64 runs (161 atoms): 2,192 to 5,043 s each on 4 vCPUs (AMD EPYC, Intel Xeon).", "r²SCAN relaxation in our DFT code, 128 runs (161 atoms): 113 to 1,314 s each on 16 vCPUs (AMD EPYC, Intel Xeon).", "HSE06 single point in our DFT code, 4 runs (161 atoms): 537 to 1,134 s each on 16 vCPUs (AMD EPYC, Intel Xeon)."]}